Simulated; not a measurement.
{"formula": "BaReH9", "space_group": "P6_3/mmc", "property": "spin–orbit splittings at the band edges", "method": {"name": "r²SCAN with spin–orbit coupling", "program": "dft", "known_error": "In our tests on 11 semiconductors with no atom heavier than tellurium, r²SCAN's split-off energies were typically 5% under the measured ones (in Carrier and Wei, arXiv:cond-mat/0403409), while its gaps are usually too narrow, and its spin splittings have had only one test against measurement (Sakano et al., arXiv:1205.3005)."}, "notes": ["The bands, and so the gap, were made self-consistent with spin–orbit coupling, with no atom moved.", "The crystal has an inversion, which with time reversal keeps every level twofold, so no band's spins are split.", "The remaining notes are on the crystal's structure and ground state.", "The gap in r²SCAN is typically 20 to 30% too narrow, by our tests.", "With spin–orbit coupling a gap in r²SCAN is usually too narrow, so it needn't be nearer the real one than the gap without."], "caution": "Some of these results are doubtful; see the notes after them.", "structure": {"cell": {"a": 5.202, "c": 9.664}, "sites": [["Ba", "2a", 0, 0, 0], ["Re", "2c", "1/3", "2/3", 0.25], ["H", "6h", 0.1493, 0.2986, 0.25], ["H", "12k", 0.4672, 0.9344, 0.1262]], "relaxed_in": "r²SCAN", "starting_structure": "a calculated one from the Materials Project"}, "values": {"r²SCAN_gap_without_the_coupling_eV": 4.32, "r²SCAN_gap_with_the_coupling_eV": 4.07, "valence_top_at": "Γ", "conduction_bottom_at": "Γ", "valence_spin_splitting_meV": 0, "valence_spin_splitting_coefficient_α_eV_Å": 0, "conduction_spin_splitting_meV": 0, "conduction_spin_splitting_coefficient_α_eV_Å": 0}, "ground_state": {"method": "r²SCAN", "program": "dft", "energy_above_hull_meV_per_atom": 0, "magnetic_order": "none"}, "notes_on_the_results": {"notes": ["Without the coupling, the valence edge at Γ has three levels within 453 meV. With it, the second pair of levels there lies 202 meV lower than the first, and the third 941 meV lower. The closest fit to one threefold level has a split-off energy of 732 meV. That doesn't count as a value, since levels so far apart may be unrelated, and fit by chance.", "Without the coupling, the conduction edge isn't a threefold level that lies clear of the other bands, so it gets no split-off energy."]}, "run_times": {"this_property": ["r²SCAN+SOC single point with band energies (22 atoms, 75 k-points, with a search for the band edges over many further k-points): 9 s on 16 vCPUs (AMD EPYC)."]}}